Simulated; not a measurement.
{"formula": "CuInGa5", "space_group": "P4/mmm", "property": "plasma frequency and Fermi velocity", "method": {"name": "r²SCAN", "program": "The DFT code and BoltzTraP2 26.3.1", "known_error": "In our tests on 28 metals, its plasma frequencies missed the measured ones by 13% in the median and were mostly too high, most of all in the magnets Fe and FeSn, at 1.7 and 2.6 times the measured."}, "notes": ["BoltzTraP2 interpolated the bands from 369 irreducible k-points. The sums over the Fermi surface are at 300 K, without spin–orbit coupling. The plasma frequency is Drude's, unscreened. All electrons are taken to have one mean free path λ, which isn't calculated. Correlations that make electrons heavier are left out."], "structure": {"cell": {"a": 4.068, "c": 7.81}, "sites": [["Cu", "1a", 0, 0, 0], ["In", "1b", 0, 0, 0.5], ["Ga", "1d", 0.5, 0.5, 0.5], ["Ga", "4i", 0, 0.5, 0.1901]], "relaxed_in": "r²SCAN", "starting_structure": "a calculated one from the Alexandria database"}, "values": {"plasma_frequency_eV": 9.02, "rms_fermi_velocity_1e5_m_per_s": 12.3, "resistivity_times_mean_free_path_1e-16_ohm_m2": 7.82, "lowest_plasma_frequency_eV": 8.57, "highest_plasma_frequency_eV": 9.24, "resistivity_times_mean_free_path_along_best_axis_1e-16_ohm_m2": 7.46, "resistivity_times_mean_free_path_along_worst_axis_1e-16_ohm_m2": 8.67}, "ground_state": {"method": "r²SCAN", "program": "dft", "energy_above_hull_meV_per_atom": 141, "magnetic_order": "none"}, "notes_on_the_results": {"notes": ["The plasma frequency is 9.24 eV in the ab plane and 8.57 along c, with a root mean square of 9.02. On their own k-mesh, these sums have 0.38 states per eV and atom at the Fermi level.", "The resistivity times λ is 7.46 × 10⁻¹⁶ Ω m² in the ab plane and 8.67 along c, with a harmonic mean of 7.82."]}, "run_times": {"this_property": ["r²SCAN single point with band energies, 2 runs (7 atoms, 384 k-points): 9 s (bands at 65 k-points) and 11 s (bands at 160 k-points) on 4 vCPUs (AMD EPYC).", "r²SCAN single point with band energies, 3 runs (7 atoms, 384 k-points): from 8 s (bands at 369 k-points) to 9 s (bands at 320 k-points) on 16 vCPUs (AMD EPYC), summing to 26 s.", "BoltzTraP2, band interpolation and Boltzmann transport, 3 runs (7 atoms, 8 bands): from 15 s (65 irreducible k-points) to 22 s (160 irreducible k-points) on 4 vCPUs (Intel Xeon), summing to 53 s.", "Together these used 12 vCPU-minutes."]}}